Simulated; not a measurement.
{"formula": "SrAgSbS3", "space_group": "P2_1/m", "property": "band gap under pressure", "method": {"name": "r²SCAN, from cells of slightly less and more volume with the shape and atoms relaxed, at 0 K", "program": "dft", "known_error": "In our tests of r²SCAN on nine mostly stiff crystals without moments, the gap's dE/d ln V was on average 1.0 eV from the measured one and its dE/dP 7 meV per GPa, though a soft crystal's error per GPa can be many times that."}, "notes": ["The slopes leave out spin–orbit coupling, which can change them.", "The remaining notes are on the crystal's structure and ground state.", "r²SCAN puts Cu's and Ag's filled d levels too high, so such a compound's gap is typically 0.6 to 1.1 eV too narrow, and can close."], "caution": "Some of these results are doubtful; see the notes after them.", "values": {"gap_slope_with_pressure_meV_per_GPa": 115, "gap_slope_with_log_volume_eV": -3.72, "least_direct_gap_slope_with_log_volume_eV": -4.35, "hydrostatic_bulk_modulus_GPa": 32.5}, "structure": {"cell": {"a": 8.255, "b": 4.039, "c": 8.995, "beta": 104.04}, "sites": [["Ag", "2e", 0.0967, 0.25, 0.0898], ["Sr", "2e", 0.2009, 0.25, 0.7484], ["Sb", "2e", 0.6777, 0.25, 0.6469], ["S", "2e", 0.1076, 0.25, 0.384], ["S", "2e", 0.5664, 0.25, 0.3549], ["S", "2e", 0.7541, 0.25, 1.0007]], "relaxed_in": "r²SCAN", "starting_structure": "a calculated one from the Alexandria database"}, "ground_state": {"method": "r²SCAN", "program": "dft", "energy_above_hull_meV_per_atom": 99, "band_gap_eV": 0.99, "band_gap_with_spin_orbit_eV": 0.92, "magnetic_order": "none"}, "notes_on_the_results": {"notes": ["With 2% less and more volume (steps of 0.02 in ln V), and the shape and atoms relaxed, the pressure changes by +0.72 and −0.58 GPa, which is a bulk modulus of 32.5 GPa. Each 1% of volume changes a by 0.63%, b by 0.10% and c by 0.16%, and the angles too.", "The r²SCAN gap changes by +73 meV when squeezed and by −76 meV when stretched, so dE/d ln V is −3.72 eV and dE/dP is 114.7 meV per GPa.", "The least direct gap changes by +86 meV when squeezed and by −88 meV when stretched, so its dE/d ln V is −4.35 eV and its dE/dP is 134.0 meV per GPa.", "A small strain leads to a lower energy, so the structure may be unstable, and these results are for it with its symmetry kept."]}, "run_times": {"this_property": ["r²SCAN relaxation in a fixed cell, 7 runs (12 atoms, 144 k-points): from 15 s (4 steps) to 46 s (8 steps) on 16 vCPUs, summing to 2.9 min.", "r²SCAN single point with band energies, 2 runs (12 atoms): 9 s (80 k-points, bands at 47 k-points) and 20 s (36 k-points, bands at 63 k-points) on 16 vCPUs (Intel Xeon).", "r²SCAN single point with band energies (12 atoms, 36 k-points, bands at 47 k-points): 25 s on 4 vCPUs (Intel Xeon).", "Together these used 56 vCPU-minutes."]}}